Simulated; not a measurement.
{"formula": "C16H18O4", "space_group": "P2_1/c", "property": "band gap", "method": {"name": "HSE06, without phonons or spin–orbit coupling, but for the values that name the coupling", "program": "dft", "known_error": "In our tests on crystals of molecules or rare-gas atoms, HSE06's gap was 2 to 4.6 eV narrower than our G₀W₀'s and 3.8 narrower than one measured band gap, though 0.3 above one edge of absorption."}, "notes": ["Coordinates of k are in the reciprocal axes of the conventional cell."], "structure": {"cell": {"a": 14.924, "b": 4.929, "c": 8.976, "beta": 97.05}, "sites": [["C", "4e", 0.0289, 0.1063, 0.465], ["C", "4e", 0.1287, 0.0609, 0.5073], ["C", "4e", 0.1748, 0.6419, 0.94], ["C", "4e", 0.1763, 0.218, 0.6196], ["C", "4e", 0.2663, 0.6879, 0.983], ["C", "4e", 0.267, 0.1727, 0.6654], ["C", "4e", 0.3124, 0.5313, 0.0972], ["C", "4e", 0.4491, 0.7287, 0.5829], ["H", "4e", 0.0051, 0.2806, 0.2665], ["H", "4e", 0.0107, 0.1951, 0.0077], ["H", "4e", 0.1401, 0.7324, 0.3516], ["H", "4e", 0.1421, 0.1212, 0.1726], ["H", "4e", 0.2998, 0.6525, 0.4283], ["H", "4e", 0.3032, 0.2049, 0.2537], ["H", "4e", 0.4193, 0.5297, 0.5995], ["H", "4e", 0.4495, 0.7354, 0.9626], ["H", "4e", 0.5177, 0.733, 0.6401], ["O", "4e", 0.0029, 0.0957, 0.3073], ["O", "4e", 0.4015, 0.5627, 0.1494]], "relaxed_in": "r²SCAN+rVV10", "starting_structure": "a measured one from the Crystallography Open Database"}, "values": {"band_gap_eV": 4.39, "gap_type": "direct", "valence_top_at": "Γ", "conduction_bottom_at": "Γ", "least_direct_gap_eV": 4.39, "band_gap_with_spin_orbit_eV": 4.39}, "ground_state": {"method": "r²SCAN+rVV10", "program": "dft", "energy_above_hull_meV_per_atom": 195, "band_gap_eV": 3.57, "magnetic_order": "none"}, "notes_on_the_results": {"notes": ["The conduction bands are as low at the zone-boundary point k = (0.5, 0, 0), to within 0.01 eV.", "Spin–orbit coupling doesn't change the gap in r²SCAN on this structure, and so is taken not to change HSE06's.", "The remaining notes are on the crystal's structure and ground state.", "Its volume ends 6% smaller than in the measured structure from which it began. The calculation leaves out thermal and zero-point expansion."]}, "run_times": {"this_property": ["HSE06 single point with band energies (76 atoms, 8 k-points, bands at 4 k-points): 30 s on 16 vCPUs (Intel Xeon).", "r²SCAN single point, 2 runs (76 atoms): 16 s (18 k-points) and 25 s (60 k-points) on 16 vCPUs (Intel Xeon).", "r²SCAN single point with band energies, 2 runs (76 atoms, 18 k-points): 18 s (bands at 61 k-points) and 18 s (bands at 16 k-points) on 16 vCPUs.", "r²SCAN+SOC single point with band energies (76 atoms, 18 k-points, with a search for the band edges over many further k-points): 15 s on 16 vCPUs (AMD EPYC).", "Together these used 33 vCPU-minutes.", "Of these, the runs added for a study of the band edges with spin–orbit coupling (methods run: r²SCAN, r²SCAN+SOC) used 25 vCPU-minutes.", "A calculation may also rest on runs that weren't added for it."]}}